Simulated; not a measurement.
{"formula": "Cs5BiO", "space_group": "Immm", "property": "spin–orbit splittings at the band edges", "method": {"name": "r²SCAN with spin–orbit coupling", "program": "dft", "known_error": "In our tests on 11 semiconductors with no atom heavier than tellurium, r²SCAN's split-off energies were typically 5% under the measured ones (in Carrier and Wei, arXiv:cond-mat/0403409), while its gaps are usually too narrow, and its spin splittings have had only one test against measurement (Sakano et al., arXiv:1205.3005)."}, "notes": ["The bands, and so the gap, were made self-consistent with spin–orbit coupling, with no atom moved.", "The crystal has an inversion, which with time reversal keeps every level twofold, so no band's spins are split.", "Coordinates of k are in the reciprocal axes of the conventional cell.", "The remaining notes are on the crystal's structure and ground state.", "The ground state's two gaps alone don't show whether spin–orbit coupling has inverted the bands.", "Without spin–orbit coupling, the gap in r²SCAN+rVV10 of a compound of Pb, Bi or Po can be far wider than the real one, as it is in PbTe and Bi₂Te₃.", "With spin–orbit coupling a gap in r²SCAN+rVV10 is usually too narrow, unless the bands are inverted, so it needn't be nearer the real one than the gap without."], "caution": "Some of these results are doubtful; see the notes after them.", "values": {"r²SCAN_gap_without_the_coupling_eV": 0.52, "r²SCAN_gap_with_the_coupling_eV": 0.27, "valence_top_at": "zone-boundary point k = (0.5, 0, 0.5)", "conduction_bottom_at": "Γ", "valence_spin_splitting_meV": 0, "valence_spin_splitting_coefficient_α_eV_Å": 0, "conduction_spin_splitting_meV": 0, "conduction_spin_splitting_coefficient_α_eV_Å": 0}, "structure": {"cell": {"a": 6.32, "b": 8.106, "c": 11.704}, "sites": [["Cs", "2a", 0, 0, 0], ["Cs", "8l", 0, 0.2506, 0.345], ["Bi", "2d", 0.5, 0, 0.5], ["O", "2b", 0, 0.5, 0.5]], "relaxed_in": "r²SCAN+rVV10", "starting_structure": "a calculated one from the Alexandria database"}, "ground_state": {"method": "r²SCAN+rVV10", "program": "dft", "energy_above_hull_meV_per_atom": 6, "magnetic_order": "none"}, "notes_on_the_results": {"notes": ["In so narrow a gap the coupling may have inverted the bands, which this calculation doesn't check.", "Without the coupling, the valence edge at the zone-boundary point k = (0.5, 0, 0.5) has three levels within 773 meV. With it, the second pair of levels there lies 480 meV lower than the first, and the third 1.54 eV lower. The closest fit to one threefold level has a split-off energy of 1.16 eV. That doesn't count as a value, since levels so far apart may be unrelated, and fit by chance.", "Without the coupling, the conduction edge isn't a threefold level that lies clear of the other bands, so it gets no split-off energy.", "The remaining notes are on the crystal's structure and ground state.", "The crystal's strongest bonds, judged by their lengths, formed layers before its relaxation, and now form a three-dimensional network."]}, "run_times": {"this_property": ["r²SCAN single point, 2 runs (7 atoms): 5 s (32 k-points) and 13 s (144 k-points) on 4 vCPUs (Intel Xeon).", "r²SCAN single point with band energies (7 atoms, 72 k-points, bands at 122 k-points): 11 s on 16 vCPUs (AMD EPYC).", "r²SCAN single point with band energies (7 atoms, 72 k-points, bands at 33 k-points): 11 s on 4 vCPUs (Intel Xeon).", "r²SCAN+SOC single point with band energies (7 atoms, 72 k-points, with a search for the band edges over many further k-points): 11 s on 16 vCPUs (Intel Xeon).", "Together these used 7.8 vCPU-minutes."]}}